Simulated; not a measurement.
{"material": "amorphous Sb₃₇Te₅₅Se₈", "family": "selector and phase-change alloys", "design": {"base": "Te", "second": "Sb", "second_percent": 37, "third": "Se", "third_percent": 8, "fourth": null, "fourth_percent": 0}, "nominal_atomic_percent": {"Sb": 37.0, "Se": 8.0, "Te": 55.0}, "method": "One cell of this glass, which learned potentials quenched from the melt and DFT then relaxed. One cell's values scatter about the glass's. The melts were cooled under a load, which was chosen to bring six trial glasses near their measured densities. So fast a quench leaves more disorder than a real glass has, and the composition may really crystallise or unmix. VASP then calculated the cells in r²SCAN+rVV10 at one k-point, without spin. A learned potential proposes how the ions follow a strain or a field, and directions in which it slides are pinned. That can leave one cell's modulus a fifth too high. The moduli are Voigt's averages, an upper bound. Neighbours are counted within 0.4 Å of the sum of their covalent radii but not across four-membered rings, and their means are over the atoms. The mean bond length averages each kind of bond's median. The formation energy is from the elements' crystals and molecules, with no correction. The electrons' responses are plain r²SCAN's. The spectrum is of independent electrons on a finer mesh, with the empty bands raised by HSE06's shift. Tauc's line is fitted where α is 100,000 to 400,000 per cm. The index is at 1550 nm, from that spectrum alone. The index leaves out the defects' absorption, below the Tauc gap or under 0.25 eV in r²SCAN. A nearly gapless cell's index can be a fifth from the others'.", "check_against_measurements": {"summary": "Against measurements on chalcogenide films and glasses, this method's mean error, and its root-mean-square error in a change, were: density 3% low and 4% (32 cases, and 1 with no value); Young's modulus 14% low and 20% (32 cases); index 7% high and 11% (18 cases); dielectric constant κ 4% high and 24% (8 cases, and 2 with no value); Tauc gap 22% low and 29% (27 cases). Over amorphous materials of all sorts, they were 1% high and 2% for 50 bond lengths, and 1% high and 13% for 53 coordination numbers. Between like materials the Tauc gap did no better than predicting no change. There were too few cases to judge dielectric constant κ. No formation energy or thermal conductivity was compared.", "properties": {"density": {"bar": "met", "least_change_taken_as_resolved": "10%"}, "Young's modulus": {"bar": "missed, with an error in a change of 20%, against a bar of 13% and 44% for predicting no change", "least_change_taken_as_resolved": "22%"}, "refractive index": {"bar": "missed, with an error in a change of 11%, against a bar of 3.5% and 22% for predicting no change", "least_change_taken_as_resolved": "13%"}, "mean bond length": {"bar": "missed, with an error in a change of 2.7% among films, against a bar of 2% and 22% for predicting no change", "least_change_taken_as_resolved": "4%"}, "mean coordination number": {"bar": "missed, with an error in a change of 13% (15% among films), against a bar of 10% and 69% for predicting no change", "least_change_taken_as_resolved": "17%"}}, "failed": {"Tauc gap, between like materials": "an error in a change of 29%, against a bar of 9% and 24% for predicting no change"}}, "atoms_in_the_cell": {"Sb": 38, "Se": 8, "Te": 56}, "density_g_per_cm3": 5.755, "youngs_modulus_gpa": 19.71, "mean_coordination": 2.725, "mean_bond_length_angstrom": 2.877, "formation_energy_ev_per_atom": -0.014, "bulk_modulus_gpa": 16.328, "shear_modulus_gpa": 7.588, "failures": [], "structure_from_the_learned_potential": {"cubic_cell_side_angstrom": 15.129, "positions_angstrom": {"Sb": [[2.782, 9.756, 3.038], [7.692, 3.237, 0.252], [14.944, 6.418, 11.169], [11.905, 5.323, 5.7], [9.609, 6.323, 2.263], [1.845, 14.546, 8.511], [5.999, 4.627, 8.152], [12.161, 14.502, 0.096], [5.51, 8.061, 13.85], [5.866, 14.278, 6.628], [2.744, 4.988, 13.923], [4.976, 2.166, 11.277], [13.617, 8.42, 8.126], [2.195, 14.137, 12.806], [2.201, 2.122, 5.566], [14.546, 11.916, 10.577], [8.594, 4.674, 11.631], [5.748, 14.83, 14.342], [14.58, 6.814, 1.636], [7.445, 11.214, 8.611], [3.736, 6.632, 5.277], [14.778, 3.642, 8.699], [14.552, 2.457, 1.928], [6.721, 12.783, 4.27], [9.071, 13.584, 12.0], [10.767, 9.098, 5.011], [3.942, 2.657, 1.843], [12.204, 11.146, 13.253], [12.433, 0.96, 6.569], [3.729, 11.268, 10.483], [14.064, 11.963, 6.352], [6.392, 8.073, 10.971], [10.067, 13.313, 6.318], [9.363, 7.23, 8.354], [10.328, 2.224, 3.211], [11.67, 3.757, 14.485], [14.136, 11.063, 2.021], [7.055, 10.889, 1.293]], "Se": [[9.926, 1.819, 0.111], [8.358, 11.353, 5.735], [9.521, 6.665, 5.458], [5.408, 5.501, 14.231], [0.283, 3.845, 11.32], [5.011, 11.752, 7.893], [9.03, 14.672, 4.33], [13.66, 9.259, 10.647]], "Te": [[2.215, 5.19, 1.622], [1.797, 0.914, 2.558], [2.088, 7.848, 12.342], [4.727, 3.228, 4.907], [14.703, 13.264, 0.252], [6.523, 10.946, 11.522], [7.823, 4.219, 2.99], [14.099, 3.076, 5.635], [5.899, 1.792, 8.598], [4.485, 6.849, 2.492], [12.174, 6.013, 8.68], [6.904, 1.436, 5.119], [12.32, 8.313, 13.585], [12.814, 1.544, 9.257], [5.162, 5.133, 10.777], [5.163, 10.35, 4.985], [4.028, 13.41, 1.149], [15.048, 14.632, 6.198], [1.76, 8.64, 5.416], [12.815, 0.503, 3.084], [3.24, 14.288, 5.72], [8.074, 8.812, 14.82], [9.311, 7.542, 11.303], [10.792, 9.839, 7.764], [14.587, 5.436, 14.296], [6.555, 8.11, 7.938], [0.163, 14.97, 11.028], [12.13, 12.107, 4.241], [6.755, 8.768, 3.342], [2.29, 2.495, 8.485], [1.883, 11.296, 12.789], [10.193, 2.925, 6.029], [8.18, 13.352, 14.77], [11.891, 4.635, 2.667], [4.455, 10.842, 0.199], [13.356, 8.041, 4.795], [6.42, 0.865, 1.685], [9.377, 5.681, 14.607], [0.857, 6.579, 8.465], [10.95, 11.686, 0.575], [12.118, 8.301, 1.213], [1.219, 12.058, 3.56], [13.983, 1.648, 14.39], [12.549, 12.796, 8.658], [1.495, 4.957, 4.97], [11.712, 14.49, 12.309], [9.961, 10.949, 11.562], [0.934, 9.041, 0.72], [8.486, 14.001, 8.725], [1.365, 11.489, 8.571], [3.493, 8.365, 9.99], [3.267, 2.173, 14.142], [4.245, 14.299, 10.827], [11.294, 3.77, 11.687], [8.746, 4.235, 8.817], [7.475, 1.696, 12.455]]}}, "structure_relaxed_by_dft": {"cubic_cell_side_angstrom": 15.296, "positions_angstrom": {"Sb": [[2.879, 9.915, 3.126], [7.679, 3.189, 0.292], [15.119, 6.389, 11.586], [12.011, 5.477, 5.739], [9.653, 6.406, 2.169], [1.924, 14.701, 8.61], [6.303, 4.25, 8.147], [12.406, 14.762, 0.174], [5.63, 8.128, 13.965], [6.014, 14.433, 6.629], [3.012, 4.985, 14.093], [5.027, 2.27, 11.526], [13.818, 8.514, 8.249], [1.837, 14.313, 13.009], [2.191, 2.18, 5.632], [14.728, 11.956, 10.592], [8.585, 4.591, 11.716], [5.488, 15.034, 14.737], [14.626, 6.937, 1.506], [7.416, 11.307, 8.744], [3.793, 6.682, 5.339], [15.061, 3.902, 8.727], [14.838, 2.484, 1.927], [7.088, 13.13, 4.271], [9.436, 13.831, 12.063], [10.916, 9.207, 4.988], [4.025, 2.615, 1.983], [12.283, 11.234, 13.315], [12.587, 1.188, 6.662], [3.71, 11.53, 10.709], [14.357, 12.165, 6.397], [6.349, 8.205, 11.009], [10.234, 13.25, 6.483], [9.394, 7.299, 8.317], [10.381, 2.391, 3.216], [11.653, 3.739, 14.706], [14.405, 11.048, 2.134], [7.123, 10.856, 1.394]], "Se": [[9.94, 1.794, 0.238], [8.422, 11.436, 5.77], [9.63, 6.842, 5.431], [5.578, 5.516, 14.325], [0.33, 3.884, 11.4], [5.075, 12.131, 8.051], [9.266, 14.839, 4.673], [13.896, 9.356, 10.695]], "Te": [[2.36, 5.227, 1.567], [1.848, 0.839, 2.562], [2.212, 7.742, 12.64], [4.784, 3.256, 4.976], [14.762, 13.202, 0.252], [6.636, 11.048, 11.633], [7.952, 4.281, 3.057], [14.288, 3.271, 5.702], [5.882, 1.56, 8.878], [4.53, 7.005, 2.535], [12.362, 6.09, 8.744], [7.034, 1.647, 5.437], [12.071, 8.339, 13.616], [12.956, 2.025, 9.308], [5.404, 5.1, 10.696], [5.161, 10.721, 4.943], [3.691, 13.473, 1.027], [15.275, 14.882, 6.364], [1.876, 8.751, 5.502], [13.006, 0.68, 3.091], [3.33, 14.546, 5.796], [8.161, 8.875, 14.975], [9.157, 7.598, 11.269], [10.881, 9.817, 7.842], [14.651, 5.408, 14.412], [6.679, 8.338, 7.888], [0.041, 15.048, 10.915], [12.352, 12.251, 4.384], [6.745, 8.914, 3.529], [2.325, 2.551, 8.512], [1.853, 11.462, 12.923], [10.308, 3.068, 6.083], [8.521, 13.35, 14.803], [11.95, 4.737, 2.651], [4.556, 10.943, 0.168], [13.475, 8.11, 4.701], [6.454, 0.782, 1.873], [9.394, 5.595, 14.738], [1.054, 6.803, 8.726], [10.743, 11.889, 0.409], [12.186, 8.437, 1.055], [1.209, 12.181, 3.698], [14.151, 1.619, 14.566], [12.752, 12.86, 8.707], [1.563, 5.011, 4.911], [12.128, 14.489, 12.504], [10.13, 11.166, 11.515], [0.947, 9.136, 0.722], [8.443, 14.207, 8.651], [1.465, 11.665, 8.618], [3.149, 8.521, 10.129], [3.536, 2.014, 14.36], [4.147, 14.457, 11.332], [11.27, 3.614, 11.919], [9.04, 4.044, 8.953], [7.536, 1.802, 12.692]]}}, "run_times": ["melt and quench on a learned NEP in LAMMPS, and an anneal on PET-MAD-S 1.6, 6 runs (98 to 102 atoms): 841 to 1,329 s each on 4 vCPUs (AMD EPYC, Intel Xeon).", "r²SCAN+rVV10 relaxation in VASP, 5 runs (98 to 102 atoms): 734 to 1,727 s each on 16 vCPUs (AMD EPYC).", "a step, with no result, 3 runs: 110 to 244 s each on 16 vCPUs (AMD EPYC).", "r²SCAN+rVV10 elastic constants in VASP, 5 runs (98 to 102 atoms): 939 to 2,364 s each on 16 vCPUs (AMD EPYC, Intel Xeon).", "HSE06 levels in VASP, 3 runs (98 to 102 atoms): 151 to 361 s each on 16 vCPUs (AMD EPYC, Intel Xeon).", "r²SCAN optical spectrum in VASP, 3 runs (98 to 102 atoms): 777 to 943 s each on 16 vCPUs (AMD EPYC)."]}